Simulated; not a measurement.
{"formula": "SrCO3", "space_group": "C2/m", "property": "Bader charges", "method": {"name": "r²SCAN, with Bader's analysis of the density", "program": "our DFT code", "known_error": "In our tests on over 100 crystals, our DFT code's and VASP's mean charges of an element differed by 0.01 e in the median, and by about 0.3 e at most, in perchlorates, where our DFT code's match a calculation with all the electrons."}, "notes": ["A Bader charge is not an oxidation state: in a salt it's usually smaller, and in an alloy it also counts how the atoms share the space.", "Our own script averages the atoms' charges, and gives any maximum of the density on a bond between two like atoms of a non-metal or metalloid to those atoms.", "The remaining notes are on the crystal's structure and ground state.", "The gap in r²SCAN is typically 20 to 30% too narrow, by our tests."], "structure": {"cell": {"a": 6.947, "b": 5.112, "c": 8.234, "beta": 112.91}, "sites": [["Sr", "2a", 0, 0, 0], ["Sr", "2c", 0, 0, 0.5], ["C", "4i", 0.4582, 0, 0.2685], ["O", "4i", 0.3771, 0, 0.591], ["O", "8j", 0.1289, 0.282, 0.802]], "relaxed_in": "r²SCAN", "starting_structure": "a calculated one from the Materials Project"}, "values": {"mean_charges_e": {"Sr": 1.7, "C": 2.35, "O": -1.35}, "mean_basin_volumes_Å3": {"Sr": 17.2, "C": 3.3, "O": 15.5}}, "ground_state": {"method": "r²SCAN", "program": "our DFT code", "energy_above_hull_meV_per_atom": 46, "magnetic_order": "none"}, "notes_on_the_results": {"notes": ["The remaining notes are on the crystal's structure and ground state.", "The crystal lies 46 meV per atom above another structure of this formula, a measured one (COD 9008198) in space group Pnma."]}, "run_times": {"this_property": ["Our DFT code, r²SCAN single point with Bader charges (10 atoms, 300 k-points): 25 s on 4 vCPUs (Intel Xeon)."]}}